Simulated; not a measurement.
{"formula": "YAgTe2", "space_group": "Amm2", "property": "band gap", "method": {"name": "HSE06, without phonons or spin–orbit coupling, but for the values that name the coupling", "program": "dft", "known_error": "In our tests HSE06 closed several narrow gaps, of up to 0.3 eV, and an optical one of 0.75 eV. A zero can also be false where the real crystal has a lower symmetry."}, "notes": ["The calculation keeps the crystal's symmetry, so it could miss a gap that needs orbitals or charges to order, or atoms to pair."], "structure": {"cell": {"a": 4.174, "b": 4.015, "c": 13.348}, "sites": [["Ag", "2a", 0, 0, 0], ["Y", "2b", 0.5, 0, 0.2004], ["Te", "2a", 0, 0, 0.7858], ["Te", "2b", 0.5, 0, 0.5255]], "relaxed_in": "r²SCAN+rVV10", "starting_structure": "a calculated one from the Alexandria database"}, "values": {"band_gap_eV": 0.0, "band_gap_with_spin_orbit_eV": 0.0}, "ground_state": {"method": "r²SCAN+rVV10", "program": "dft", "energy_above_hull_meV_per_atom": 72, "band_gap_eV": 0.0, "band_gap_with_spin_orbit_eV": 0.0, "magnetic_order": "none"}, "notes_on_the_results": {"notes": ["When HSE06 is made self-consistent with spin–orbit coupling, there is still no gap.", "The remaining notes are on the crystal's structure and ground state.", "Another structure of this formula, one from the Materials Project in space group P-42_1m, lies 70 meV per atom below the crystal."]}, "run_times": {"this_property": ["HSE06 single point with band energies (4 atoms, 189 k-points, bands at 6 k-points): 20 s on 16 vCPUs (AMD EPYC).", "HSE06 single point (4 atoms, 189 k-points): 18 s on 16 vCPUs (AMD EPYC).", "r²SCAN+SOC single point with band energies (4 atoms, 240 k-points, with a search for the band edges over many further k-points): 10 s on 16 vCPUs (AMD EPYC).", "HSE06+SOC single point with band energies (4 atoms, 189 k-points, bands at 5 k-points): 1.9 min on 16 vCPUs (AMD EPYC).", "r²SCAN single point, 2 runs (4 atoms): 7 s (120 k-points) and 16 s (1,944 k-points) on 4 vCPUs (AMD EPYC).", "r²SCAN single point with band energies (4 atoms, 400 k-points, bands at 316 k-points): 23 s on 4 vCPUs (AMD EPYC).", "Together these used 45 vCPU-minutes."]}}